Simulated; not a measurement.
{"formula": "Mn3Ge", "space_group": "P6_3/mmc", "property": "dilute substitutional solute", "of": {"solute": "Pt"}, "method": {"name": "r²SCAN supercell, relaxed in a fixed cell and corrected for its strain", "program": "dft", "known_error": "In pure non-magnetic metals, plain r²SCAN missed 22 measured heats of solution by 0.13 eV on average and up to 0.5, 32 changes of volume by 0.6 Å³ and up to 3.8, with transition metals' the worst, and 18 bindings with a vacancy by 0.07 eV and up to 0.2, and all three heats at saturation were 0.3 to 0.7 eV too high; no compound was checked; no magnet was checked in this functional."}, "notes": ["One atom of Pt took the place of one of Ge or Mn in a ferrimagnetic supercell of 64 atoms that repeats every 10.3 Å, and the atoms were relaxed in the fixed cell. Each of three unlike sites was calculated.", "No site between the atoms was calculated. Each relaxation kept its starting symmetry, so a lower form with less would have been missed. Zero-point motion and the entropy of vibrations are left out.", "The remaining notes are on the crystal's structure and ground state.", "A real form can lie above another if it is made at high pressure or temperature. DFT can also misrank two forms, as r²SCAN puts rutile above anatase, and hcp Co above bcc.", "r²SCAN can give a metal moments that are too large, or that the real one lacks, and can choose the wrong order.", "r²SCAN's large moments on Mn made several metals' volumes over 5% too large in our tests."], "caution": "The crystal's structure or ground state is in some doubt; see the notes after the results.", "values": {"replaces": "Ge", "heat_of_solution_from_its_element_eV": -1.4, "chemical_potential_of_the_replaced_atom_for_that_heat_from_its_element_eV": -0.48, "heat_of_solution_at_saturation_eV": 0.38, "change_of_volume_Å3_per_solute_atom": 15.2, "solute_moment_μB": 0.2}, "structure": {"cell": {"a": 5.35, "c": 4.41}, "sites": [["Mn", "6h", 0.8339, 0.6678, 0.25], ["Ge", "2c", "1/3", "2/3", 0.25]], "relaxed_in": "r²SCAN", "starting_structure": "a calculated one from the Materials Project"}, "ground_state": {"method": "r²SCAN", "program": "dft", "energy_above_hull_meV_per_atom": 36, "magnetic_order": "ferrimagnetic"}, "notes_on_the_results": {"notes": ["Its heat of solution on Ge is −1.40 eV, counted from fcc Pt (space group Fm-3m), so dissolving it gives off heat. That is for the growth of the host that favours the solute most, with a chemical potential, counted from the element at 0 K, of −0.48 eV for Ge, in equilibrium with solid Mn₄Ge from our own calculations. It would be −0.79 eV on Mn and −0.68 eV on Mn, in the growth that favours each. At saturation the heat on Ge is 0.38 eV, with chemical potentials, counted from the elements at 0 K, of −1.78 eV for Pt and −0.48 eV for Ge, in equilibrium with solid Mn₃Pt (structure by analogy). That heat depends on how stable solid Mn₃Pt really is, for which only a predicted structure was used. The higher that is, the less dissolves. The host lies 36 meV per atom above its competing phases, which set the chemical potentials. Its own atoms' are on average that much higher, and one element's may be several times that, which would shift the heats.", "Relaxing moves the nearest atoms: 12 Mn by under 0.01 Å on average. By the cell's stress and the host's bulk modulus, each atom of Pt would swell the crystal by 15.2 Å³, or 111% of a mean atom's volume. For the fixed cell's strain, 0.04 eV has been taken off its energy there. For so large a misfit, larger cells changed the heats by up to 0.2 eV in our tests. The Pt has a moment of 0.16 μB, along the host's. It changes the crystal's net moment by +2.86 μB.", "The remaining notes are on the crystal's structure and ground state.", "Another structure of this formula, one from our own calculations in space group I4/mmm, lies 29 meV per atom below the crystal.", "A non-collinear magnetic order, of which none was calculated, is likely to be lower.", "In its magnetic order, a distortion strains the crystal by up to 0.6% and shifts atoms by up to 0.06 Å, which is averaged out in the structure that is given."]}, "run_times": {"this_property": ["Choice of a supercell: 2 s on 16 vCPUs (Intel Xeon).", "r²SCAN single point (8 atoms, 1,536 k-points, spin-polarised): 42 s on 4 vCPUs (Intel Xeon 6975P-C).", "r²SCAN single point, 10 runs (spin-polarised): from 21 s (8 atoms, 1,536 k-points) to 11 min (64 atoms, 192 k-points) on 16 vCPUs (AMD EPYC), summing to 33 min.", "r²SCAN single point (64 atoms, 192 k-points, spin-polarised): 5.8 min on 32 vCPUs (AMD EPYC).", "r²SCAN relaxation in a fixed cell, 6 runs (64 atoms, 3×3×3 k-mesh, spin-polarised): from 2.8 min to 4.7 min (both of those: 5 steps) on 16 vCPUs (AMD EPYC), summing to 22 min.", "Together these used 18 vCPU-hours.", "Its runs, timed or not, include those on the perfect crystal, but not any shared ones behind its elements' energies and its competing phases."]}}